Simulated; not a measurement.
{"formula": "Ba5In4Te4S7", "space_group": "Imm2", "property": "pair of antisites", "of": {"defect": "Ba and In on each other's sites", "ends_as": "another defect, in which an exchanged atom lies far from the site that it was given", "charge": 0}, "method": {"name": "r²SCAN+rVV10 supercell, relaxed in a fixed cell", "program": "dft", "known_error": "It wasn't checked against measurement; in our tests larger cells changed it by up to 0.52 eV, and may change it by more where the two atoms aren't neighbours or leave their sites."}, "notes": ["Two nearby atoms of unlike elements, from among Ba, In and Te, were exchanged in a supercell of 80 atoms that repeats every 11.5 Å, and all atoms were relaxed in the fixed cell.", "Only the neutral defect was calculated, though in a crystal with a gap a charged one may cost less.", "An element's sites are numbered in the order in which the structure lists them.", "The values leave out spin–orbit coupling.", "The remaining notes are on the crystal's structure and ground state.", "The gap in r²SCAN+rVV10 is typically 20 to 30% too narrow, by our tests."], "caution": "Some of these results are doubtful; see the notes after them.", "values": {"energy_to_exchange_two_nearby_atoms_eV": 2.44}, "structure": {"cell": {"a": 4.391, "b": 39.104, "c": 7.361}, "sites": [["Ba", "2a", 0, 0, 0], ["Ba", "4d", 0, 0.1134, 0.1506], ["Ba", "4d", 0, 0.1846, 0.6505], ["In", "4d", 0, 0.302, 0.6298], ["In", "4d", 0, 0.4458, 0.0092], ["Te", "4d", 0, 0.0893, 0.6524], ["Te", "4d", 0, 0.2407, 0.0633], ["S", "2b", 0, 0.5, 0.1831], ["S", "4d", 0, 0.3418, 0.8835], ["S", "4d", 0, 0.3474, 0.3977], ["S", "4d", 0, 0.4476, 0.6744]], "relaxed_in": "r²SCAN+rVV10", "starting_structure": "a measured one from the Crystallography Open Database"}, "ground_state": {"method": "r²SCAN+rVV10", "program": "dft", "energy_above_hull_meV_per_atom": 1, "magnetic_order": "none"}, "notes_on_the_results": {"notes": ["The cheapest pair that stays exchanged is Ba3–In2 (5.65 Å), whose exchange takes 2.44 eV.", "The exchanged In ends 1.4 Å and the exchanged Ba ends 2.2 Å from the site that it was given, so the energy is that of what the swap turns into, and not of a plain pair of antisites. The distances that shorten by 0.4 Å or more, to under 3.6 Å, are 1 Ba–In from 4.24 to 3.54 Å, 1 In–Te from 3.73 to 2.79 Å, 1 Ba–In from 4.39 to 3.56 Å, 1 Ba–S from 4.84 to 3.32 Å, 1 Ba–S from 5.04 to 3.41 Å, 4 In–S from 3.12 to 2.65 Å and 1 more, which may include new bonds. In all, 2 Ba, 1 In and 1 S move by 0.6 to 2.2 Å.", "The crystal's gap in r²SCAN+rVV10 is 1.66 eV, and the swap leaves no level deep in it, and no free electrons or holes.", "A learned potential (PET-OMat) gave DFT its first guesses, and found no other low minimum by pushing the atoms around this pair, leaving aside any in which it goes back. Also relaxed: Ba3–In1 (4.45 Å), 0.31 eV higher; Ba3–In1 (4.19 Å), 0.66 eV higher; Ba3–In1 (4.59 Å), 0.84 eV higher; Ba2–In2 (4.14 Å), 0.96 eV higher; In1–Te2 (2.80 Å), 1.14 eV higher; In2–Te1 (2.80 Å), 1.22 eV higher; Ba1–Te1 (4.33 Å), 3.35 eV higher; Ba3–Te2 (3.71 Å), 3.67 eV higher; Ba1–Te1 (6.17 Å), 4.38 eV higher; Ba1–Te1 (5.94 Å), 4.85 eV higher. Ba1–In2 (4.83 Å) doesn't count, since on relaxing one of the two atoms goes back to its own site. Further pairs were relaxed only with that potential, which puts Ba1–In2 (4.73 Å), Ba2–In1 (3.97 Å), In1–Te1 (6.14 Å) and 6 more higher, though it can misrank them."]}, "run_times": {"this_property": ["The learned potential PET-OMat, relaxations of a supercell with an antisite pair, 2 runs (80 atoms): 2.1 min (2 defect positions) and 2.1 min (19 defect positions) on 16 vCPUs (AMD EPYC).", "r²SCAN+rVV10 relaxation in a fixed cell, 15 runs (80 atoms, 4 k-points): from 56 s (6 steps) to 3.3 min (23 steps) on 16 vCPUs (AMD EPYC), summing to 24 min.", "r²SCAN+rVV10 single point, 28 runs (80 atoms): from 50 s (8 k-points) to 83 s (4 k-points, spin-polarised) on 16 vCPUs (AMD EPYC), summing to 30 min.", "r²SCAN+rVV10 single point, 2 runs (20 atoms): 29 s (16 k-points) and 48 s (32 k-points) on 4 vCPUs (AMD EPYC).", "Together these used 16 vCPU-hours.", "Its runs, timed or not, include those on the perfect crystal."]}}